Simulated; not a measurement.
{"formula": "ScIn3S6", "space_group": "R3", "property": "piezoelectric response", "method": {"name": "r²SCAN, from the Berry phases and stresses of strained cells, the Born charges and the vibrations at Γ, at 0 K", "program": "dft", "known_error": "In our tests of r²SCAN on three crystals like wurtzite, d₃₃ was 2 to 20% from the measured one, and a soft crystal's coefficients, or those whose electrons' and atoms' parts largely cancel, can be much further off."}, "notes": ["The coefficients are the independent ones of one domain, in Voigt's notation, with x along a and y in the plane of a and b. e is for a held strain, and d for a free crystal.", "The remaining notes are on the crystal's structure and ground state.", "The gap in r²SCAN is typically 20 to 30% too narrow, by our tests."], "values": {"largest_longitudinal_e_C_per_m2": 0.16, "largest_longitudinal_d_pC_per_N": 2.2, "largest_shear_d_pC_per_N": 5.1, "size_of_hydrostatic_d_pC_per_N": 0.8, "largest_longitudinal_g_mV_m_per_N": 13.3, "largest_thickness_coupling_k2_percent": 0.1, "largest_shear_thickness_coupling_k2_percent": 0.3, "largest_clamped_film_e31f_C_per_m2": 0.22, "largest_harvesting_figure_GPa": 0.3, "e_C_per_m2": {"e11": -0.1, "e14": 0.1, "e15": 0.05, "e22": 0.02, "e31": 0.14, "e33": -0.05}, "d_pC_per_N": {"d11": -1.6, "d14": 4.1, "d15": 1.6, "d22": 0.6, "d31": 1.1, "d33": -1.4}, "elastic_constants_GPa": {"C11": 132, "C12": 71.8, "C13": 58.3, "C33": 123, "C44": 26.9, "C14": 1.2, "C15": -3.7}}, "structure": {"cell": {"a": 6.57, "c": 17.694}, "sites": [["Sc", "3a", 0, 0, 0], ["In", "3a", 0, 0, 0.2049], ["In", "3a", 0, 0, 0.4971], ["In", "3a", 0, 0, 0.7025], ["S", "9b", 0.0022, 0.701, 0.0978], ["S", "9b", 0.0077, 0.3085, 0.5984]], "relaxed_in": "r²SCAN", "starting_structure": "a calculated one from the Alexandria database"}, "ground_state": {"method": "r²SCAN", "program": "dft", "energy_above_hull_meV_per_atom": 38, "magnetic_order": "none"}, "notes_on_the_results": {"notes": ["The longitudinal e is largest in size along (x, y, z) = (0.40, 0.82, 0.40), at +0.16 C/m². Of that, +0.04 comes from the electrons with the atoms held, and +0.12 from the atoms' shifts, to which the vibration at 162 cm⁻¹ (67% S and 26% In, by kinetic energy) gives +0.16.", "A plate's most nearly longitudinal thickness vibration has a coupling k² of up to 0.1%, with the plate's normal along (x, y, z) = (0.40, 0.82, 0.40). Along it, the static permittivity with the cell held is 18.9, and the stiffness against stretching is 131 GPa. A shear thickness vibration's k² is up to 0.3%, with the normal along (x, y, z) = (0.69, 0.52, 0.50). Its motion is along (x, y, z) = (−0.55, 0.82, −0.18), with an e of 0.12 C/m² in size and a stiffness at zero field of 27.0 GPa. The static permittivity along that normal is 19.4.", "In a film that its substrate holds in the plane, the transverse coefficient e₃₁,f, which is the charge on its faces for a stretch in the plane, is up to 0.22 C/m² in size, with the film's normal along (x, y, z) = (0.39, 0.89, 0.23). With that normal, e₃₁,f is −0.22 C/m² for a stretch along (x, y, z) = (0.65, −0.45, 0.62), against −0.01 for one across that. Of the −0.22, −0.07 comes from the electrons with the atoms held, and −0.15 from the atoms' shifts, to which the vibration at 257 cm⁻¹ (68% S and 25% Sc, by kinetic energy) gives −0.19. The harvesting figure e₃₁,f²/ε is up to 0.3 GPa, with the normal along (x, y, z) = (0.40, 0.89, 0.21), where the film's relative permittivity is 18.2.", "In size, the largest longitudinal d is 2.2 pC/N, along (x, y, z) = (0.37, 0.87, 0.31). The largest voltage coefficient g of a plate with electrodes on its faces, which is d over the free crystal's permittivity, both along its normal, is 13.3 mV m/N, along (x, y, z) = (0.37, 0.88, 0.28). The largest shear coefficient of any cut is 5.1 pC/N in size, with the field along (x, y, z) = (−0.32, 0.86, 0.40), and the shear in the plane normal to the field. The hydrostatic coefficient, which is the polarisation that an equal pressure on all sides gives, is 0.8 pC/N in size. For a field along the polar axis, in whichever sense gives the larger result, the least of the three principal strain coefficients is −1.1 pC/N."]}, "run_times": {"this_property": ["r²SCAN DFPT Γ-point phonons, permittivity and Born charges with their ground state (10 atoms, 4×4×4 k-mesh, further k-points of its own for the field's response): 3.1 min on 4 vCPUs (Intel Xeon Platinum 8488C).", "r²SCAN single point with Berry-phase polarisation, 5 runs (10 atoms, 4×4×4 k-mesh): 21 to 43 s each on 4 vCPUs (AMD EPYC), summing to 2.9 min.", "Together these used 24 vCPU-minutes."]}}